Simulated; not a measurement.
{"material": "amorphous Al₆₄La₂₉Si₇ oxynitride with 18% N", "family": "silicate glasses and oxynitrides", "design": {"base": "Al", "second": "Si", "second_percent": 7, "third": "La", "third_percent": 29, "fourth": null, "fourth_percent": 0, "nitrogen": 18}, "nominal_atomic_percent": {"Al": 26.58, "La": 12.04, "N": 10.53, "O": 47.95, "Si": 2.91}, "method": "One cell of this glass, which learned potentials quenched from the melt and DFT then relaxed. One cell's values scatter about the glass's. Springs kept the hot anions from pairing. So fast a quench leaves more disorder than a real glass has, and the composition may really crystallise or unmix. VASP then calculated the cells in r²SCAN+rVV10 at one k-point, without spin. A cell counts as relaxed if no force is over 0.15 eV/Å. A learned potential proposes how the ions follow a strain or a field, and directions in which it slides are pinned. That can leave one cell's modulus a fifth too high. The moduli are Voigt's averages, an upper bound. Neighbours are counted within 1.32 times the cation's usual distance to its three nearest anions, and their means are over the cations. The mean bond length averages each kind of bond's median. The formation energy is from the elements' crystals and molecules, whose runs had their own cutoff and k-meshes, with no correction. The electrons' responses are plain r²SCAN's. The spectrum is of independent electrons on a finer mesh, with the empty bands raised by HSE06's shift. Tauc's line is fitted where α is 30,000 to 200,000 per cm, and no gap is given where it ends well below the cells' lowest transitions. The index is at 633 nm, from ε∞ in a finite field, with that spectrum's dispersion.", "check_against_measurements": {"summary": "Against measurements on dense films and bulk glasses of oxides and oxynitrides, this method's mean error, and its root-mean-square error in a change, were: density 1% low and 5% (45 cases); Young's modulus 18% low and 21% (29 cases); index 1% high and 3% (34 cases); dielectric constant κ 3% low and 37% (76 cases); Tauc gap 13% low and 23% (31 cases, and 1 with no value). Over amorphous materials of all sorts, they were 1% high and 2% for 50 bond lengths, and 1% high and 13% for 53 coordination numbers. No formation energy or thermal conductivity was compared.", "properties": {"density": {"bar": "met", "least_change_taken_as_resolved": "12%"}, "Young's modulus": {"bar": "missed, with an error in a change of 21% (23% among films), against a bar of 11% and 64% for predicting no change", "least_change_taken_as_resolved": "26%"}, "refractive index": {"bar": "missed, with an error in a change of 4.1% among films, against a bar of 3.5% and 19% for predicting no change", "least_change_taken_as_resolved": "7%"}, "dielectric constant κ": {"bar": "missed, with an error in a change of 37% (45% among films), against a bar of 15% and 90% for predicting no change", "least_change_taken_as_resolved": "57%"}, "Tauc gap": {"bar": "missed, with an error in a change of 23%, against a bar of 9% and 39% for predicting no change", "least_change_taken_as_resolved": "26%"}, "mean bond length": {"bar": "missed, with an error in a change of 2.7% among films, against a bar of 2% and 22% for predicting no change", "least_change_taken_as_resolved": "4%"}, "mean coordination number": {"bar": "missed, with an error in a change of 13% (15% among films), against a bar of 10% and 69% for predicting no change", "least_change_taken_as_resolved": "17%"}}}, "atoms_in_the_cell": {"Al": 27, "La": 12, "N": 11, "O": 48, "Si": 3}, "density_g_per_cm3": 4.207, "youngs_modulus_gpa": 115.54, "mean_coordination": 4.929, "mean_bond_length_angstrom": 2.105, "formation_energy_ev_per_atom": -2.978, "static_dielectric_constant": 14.421, "refractive_index": 1.875, "tauc_gap_ev": 4.757, "bulk_modulus_gpa": 100.377, "shear_modulus_gpa": 44.162, "electronic_dielectric_constant": 3.425, "hse06_gap_between_levels_at_gamma_ev": 4.315, "failures": [], "structure_from_the_learned_potential": {"cubic_cell_side_angstrom": 11.027, "positions_angstrom": {"Al": [[10.415, 4.988, 8.557], [5.978, 3.641, 6.16], [0.915, 10.821, 8.94], [7.696, 5.931, 4.761], [8.584, 7.257, 7.444], [4.741, 4.907, 9.739], [8.374, 7.9, 0.775], [4.162, 6.362, 6.926], [8.358, 3.334, 4.036], [10.797, 8.406, 7.79], [2.31, 4.393, 8.058], [3.119, 5.805, 1.624], [8.471, 10.343, 2.137], [2.154, 9.528, 6.652], [0.033, 9.053, 1.145], [0.954, 6.589, 6.438], [10.683, 4.756, 4.036], [6.778, 2.55, 9.335], [5.94, 1.751, 3.646], [5.77, 7.883, 8.635], [4.745, 7.109, 3.898], [7.624, 5.668, 9.953], [2.28, 8.636, 2.467], [8.305, 0.409, 5.027], [6.565, 8.714, 6.077], [5.694, 1.02, 0.729], [8.475, 2.994, 6.845]], "La": [[5.448, 9.014, 1.102], [2.49, 7.551, 9.723], [9.781, 8.412, 4.455], [3.234, 1.503, 2.868], [2.997, 4.337, 4.93], [0.367, 1.81, 6.218], [10.658, 1.718, 2.372], [6.098, 4.544, 1.831], [4.457, 10.771, 8.593], [10.101, 5.319, 1.048], [1.962, 3.514, 0.035], [8.173, 10.514, 9.287]], "N": [[2.394, 6.108, 7.458], [4.118, 11.009, 0.926], [7.878, 7.396, 5.79], [9.904, 3.316, 7.972], [1.84, 9.351, 0.75], [3.688, 7.381, 2.37], [5.911, 1.106, 9.922], [5.467, 2.332, 1.996], [10.36, 6.537, 7.579], [7.65, 4.185, 5.517], [0.745, 8.448, 6.178]], "O": [[6.443, 9.507, 7.954], [4.755, 4.685, 6.739], [0.521, 8.434, 2.799], [0.974, 4.576, 9.228], [6.438, 4.279, 9.934], [9.331, 5.93, 3.84], [2.314, 0.304, 9.873], [10.024, 3.189, 4.575], [0.277, 4.087, 2.502], [1.256, 1.671, 4.015], [7.352, 6.864, 8.708], [3.5, 3.788, 9.258], [6.806, 2.786, 7.558], [8.176, 8.612, 2.385], [1.671, 1.141, 1.177], [5.068, 0.27, 3.974], [0.827, 5.51, 5.042], [3.253, 4.279, 2.537], [4.689, 6.391, 8.864], [3.673, 10.237, 5.986], [8.4, 2.032, 9.8], [8.954, 1.339, 6.346], [10.089, 7.69, 0.538], [2.943, 8.999, 8.128], [2.997, 9.88, 3.516], [7.411, 10.083, 5.422], [8.329, 3.793, 2.353], [1.651, 5.802, 0.639], [4.33, 5.35, 0.352], [6.97, 11.002, 1.526], [9.261, 5.173, 9.884], [10.659, 2.89, 10.863], [7.591, 6.301, 0.589], [9.145, 8.946, 7.765], [9.343, 10.868, 3.673], [7.494, 8.943, 10.753], [10.58, 0.891, 9.092], [9.946, 10.471, 1.128], [5.127, 2.822, 4.823], [4.809, 8.711, 9.969], [7.605, 1.726, 4.076], [5.305, 8.736, 4.438], [1.391, 11.02, 7.261], [6.207, 6.081, 3.717], [0.453, 9.148, 9.214], [3.719, 6.489, 5.129], [2.026, 3.234, 6.789], [5.316, 7.689, 6.885]], "Si": [[2.512, 10.884, 0.427], [9.951, 2.375, 9.456], [4.271, 10.009, 4.512]]}}, "structure_relaxed_by_dft": {"cubic_cell_side_angstrom": 11.032, "positions_angstrom": {"Al": [[10.417, 4.991, 8.564], [5.988, 3.653, 6.152], [0.912, 10.817, 8.948], [7.706, 5.936, 4.755], [8.594, 7.258, 7.448], [4.74, 4.91, 9.742], [8.375, 7.9, 0.777], [4.164, 6.369, 6.933], [8.361, 3.331, 4.035], [10.807, 8.405, 7.795], [2.308, 4.397, 8.074], [3.122, 5.809, 1.626], [8.475, 10.345, 2.136], [2.161, 9.523, 6.664], [0.036, 9.057, 1.138], [0.958, 6.588, 6.443], [10.693, 4.753, 4.035], [6.77, 2.548, 9.327], [5.948, 1.747, 3.64], [5.771, 7.892, 8.636], [4.748, 7.113, 3.899], [7.616, 5.675, 9.953], [2.283, 8.634, 2.474], [8.304, 0.408, 5.022], [6.566, 8.715, 6.074], [5.701, 1.022, 0.73], [8.486, 2.989, 6.84]], "La": [[5.447, 9.026, 1.112], [2.498, 7.546, 9.743], [9.783, 8.415, 4.459], [3.243, 1.512, 2.877], [3.005, 4.348, 4.937], [0.375, 1.809, 6.228], [10.671, 1.72, 2.383], [6.092, 4.538, 1.839], [4.454, 10.794, 8.586], [10.08, 5.314, 1.048], [1.949, 3.523, 0.049], [8.188, 10.514, 9.284]], "N": [[2.397, 6.11, 7.467], [4.122, 11.029, 0.934], [7.887, 7.395, 5.792], [9.913, 3.316, 7.973], [1.85, 9.356, 0.758], [3.696, 7.384, 2.37], [5.894, 1.105, 9.923], [5.468, 2.336, 1.991], [10.369, 6.541, 7.582], [7.664, 4.195, 5.517], [0.755, 8.44, 6.186]], "O": [[6.444, 9.517, 7.958], [4.763, 4.694, 6.734], [0.518, 8.439, 2.8], [0.971, 4.583, 9.237], [6.435, 4.282, 9.919], [9.345, 5.935, 3.834], [2.305, 0.31, 9.882], [10.027, 3.187, 4.572], [0.282, 4.087, 2.495], [1.267, 1.69, 4.033], [7.356, 6.878, 8.711], [3.493, 3.792, 9.276], [6.807, 2.782, 7.547], [8.18, 8.614, 2.387], [1.669, 1.141, 1.188], [5.072, 0.279, 4.003], [0.83, 5.499, 5.051], [3.252, 4.283, 2.541], [4.692, 6.394, 8.864], [3.677, 10.229, 5.992], [8.392, 2.032, 9.788], [8.96, 1.329, 6.347], [10.093, 7.687, 0.545], [2.942, 9.016, 8.153], [3.001, 9.88, 3.517], [7.411, 10.08, 5.41], [8.336, 3.797, 2.351], [1.65, 5.815, 0.647], [4.327, 5.358, 0.348], [6.976, 11.02, 1.543], [9.251, 5.165, 9.88], [10.662, 2.888, 10.855], [7.58, 6.306, 0.582], [9.155, 8.948, 7.762], [9.351, 10.879, 3.67], [7.503, 8.961, 10.769], [10.575, 0.88, 9.089], [9.951, 10.473, 1.128], [5.141, 2.841, 4.805], [4.818, 8.701, 9.986], [7.612, 1.728, 4.073], [5.31, 8.737, 4.436], [1.385, 11.012, 7.267], [6.213, 6.086, 3.714], [0.444, 9.147, 9.228], [3.719, 6.499, 5.132], [2.038, 3.225, 6.807], [5.316, 7.697, 6.885]], "Si": [[2.517, 10.891, 0.433], [9.947, 2.37, 9.447], [4.277, 10.011, 4.516]]}}, "run_times": ["melt and quench on the learned potential PET-MAD-S 1.6 (with VASP's single points, to correct its pressure), 6 runs (99 to 101 atoms): 5,973 to 8,147 s each on 4 vCPUs (AMD EPYC).", "r²SCAN+rVV10 relaxation in VASP, 6 runs (99 to 101 atoms): 253 to 886 s each on 16 vCPUs (AMD EPYC, Intel Xeon).", "r²SCAN response to a field in VASP, 4 runs (99 to 101 atoms): 1,467 to 2,448 s each on 16 vCPUs (AMD EPYC, Intel Xeon).", "r²SCAN+rVV10 force constants in VASP, 4 runs (99 to 101 atoms): 644 to 1,036 s each on 16 vCPUs (AMD EPYC, Intel Xeon).", "r²SCAN+rVV10 elastic constants in VASP, 6 runs (99 to 101 atoms): 1,142 to 2,771 s each on 16 vCPUs (AMD EPYC, Intel Xeon).", "HSE06 levels in VASP, 4 runs (99 to 101 atoms): 167 to 227 s each on 16 vCPUs (AMD EPYC, Intel Xeon).", "r²SCAN optical spectrum in VASP, 4 runs (99 to 101 atoms): 459 to 683 s each on 16 vCPUs (AMD EPYC, Intel Xeon)."]}